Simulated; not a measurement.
{"formula": "LaZn2Sb2", "space_group": "Cmcm", "property": "Mössbauer parameters", "of": {"nucleus": "121Sb"}, "method": {"name": "r²SCAN", "program": "dft", "known_error": "In our tests its isomer shifts missed 16 measured ones by 0.5 mm/s on average, and its quadrupole couplings missed 83 measured ones of various elements, three of them Sb's, by 10% in the median."}, "notes": ["The parameters are for atoms at rest. Velocities are for the γ ray of 37.13 keV. The coupling is eQVzz, for the ground level's tabulated quadrupole moment Q of −543 mb (Stone, IAEA, INDC(NDS)-0833, 2021). A site's number counts its element's sites in the structure's order.", "The isomer shift is against InSb, from the density at the nucleus by a straight line that is fitted to the measured shifts of 16 sites. In our tests that line put InSb itself at +0.47 mm/s, and not at zero. How well it ranks similar crystals hasn't been tested.", "Spin–orbit coupling is left out, which can move the gradients at and beside Sb. In our tests it moved some heavy elements' by next to nothing, and Bi's in Bi₂Se₃ by over half."], "structure": {"cell": {"a": 4.274, "b": 26.54, "c": 4.301}, "sites": [["La", "4c", 0, 0.1518, 0.25], ["Zn", "4c", 0, 0.5343, 0.25], ["Zn", "4c", 0, 0.973, 0.25], ["Sb", "4c", 0, 0.3936, 0.25], ["Sb", "4c", 0, 0.75, 0.25]], "relaxed_in": "r²SCAN", "starting_structure": "a calculated one from the Alexandria database"}, "values": {"sites": {"Sb1": {"isomer_shift_mm_per_s": 0.42, "quadrupole_coupling_mm_per_s": -2.36, "Vzz_1e21_V_per_m2": 5.39, "asymmetry": 0.15, "Vzz_axis": "along b"}, "Sb2": {"isomer_shift_mm_per_s": -0.94, "quadrupole_coupling_mm_per_s": 16.34, "Vzz_1e21_V_per_m2": -37.3, "asymmetry": 0.01, "Vzz_axis": "along b"}}, "mean_isomer_shift_mm_per_s": -0.26}, "ground_state": {"method": "r²SCAN", "program": "dft", "energy_above_hull_meV_per_atom": 118, "magnetic_order": "none"}, "notes_on_the_results": {"notes": ["By Löwdin's projections, Sb1's valence shell holds 1.65 s and 4.10 p electrons, of which the p orbital along the axis of Vzz holds 1.39 electrons, and the two across it 1.36 each on average; Sb2's valence shell holds 1.64 s and 3.39 p electrons, of which the p orbital along the axis of Vzz holds 1.38 electrons, and the two across it 1.01 each on average. These counts move charge from anions to cations, so they compare only between sites with like neighbours, and to about 0.03 electron. In our tests such counts followed large changes of a gradient, but not always those of about 10%. In a few test crystals an s electron was worth about −19 mm/s of shift, and a p electron +1."]}, "run_times": {"this_property": ["r²SCAN single point with electric field gradients, 2 runs (10 atoms): 13 s (810 k-points) and 19 s (1,600 k-points) on 16 vCPUs (AMD EPYC).", "r²SCAN single point (10 atoms, 480 k-points): 20 s on 16 vCPUs (AMD EPYC).", "Together these used 14 vCPU-minutes."]}}